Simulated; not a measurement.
{"formula": "AgNiF3", "space_group": "Cmcm", "property": "surface energy and band edges", "of": {"face": "(0 1 0)", "termination": "Ag, with 2 F at 1.28 Å beneath it as cut"}, "method": {"name": "r²SCAN+U (U = 2.4 eV on Ni) on a slab, with HSE06 for the band edges that are marked so", "program": "dft", "known_error": "Magnets with a gap are untested, and on ten faces of other crystals ionisation energies were on average 0.8 eV too low in r²SCAN and 0.4 eV off in HSE06, and up to 1.7 and 1.1 too low. No slab in those tests had a U."}, "notes": ["The slab was started in the crystal's magnetic order, and no other was tried at the face.", "The band edges are the crystal's own, and leave out the face's states in the gap.", "The moments are sizes, for each element's outermost atoms, however deep those lie. Each is within a sphere whose radius is about 0.4 of its atom's shortest bond, so a change in that bond at the face changes the value by that alone.", "The cut parts a slightly buckled plane of atoms, and a face that ends in the whole plane can have very different values.", "The cut breaks 35.0 Ag–F (2.57 Å) bonds per nm², for the two new faces together.", "With a U, the d or f electrons at a face may have several states, and no other was sought.", "The slab is bare and stoichiometric. A learned potential (PET-OMat) chose its cut and starting positions, from which r²SCAN+U relaxed it, with its middle held. A reconstruction may have been missed.", "The remaining notes are on the crystal's structure and ground state.", "In our tests on five chlorides and bromides, the gap in r²SCAN with a U was up to 1.5 eV too narrow. We have tested no fluoride, whose gap may be several eV too narrow.", "r²SCAN+U can choose the wrong magnetic order, or give one to a crystal that really has none."], "caution": "The crystal's structure or ground state is in some doubt; see the notes after the results.", "values": {"surface_energy_J_per_m2": 0.72, "ionisation_energy_eV": 5.3, "electron_affinity_eV": 2.98, "ionisation_energy_hse06_eV": 6.05, "electron_affinity_hse06_eV": 2.33, "gap_at_face_eV": 1.62, "empty_surface_states_below_conduction_bottom_eV": 0.69, "tensile_surface_stress_averaged_over_directions_N_per_m": -1.0, "outer_atoms_move_out_from_slab_middle_A": {"Ag": -0.33}, "moment_within_spheres_of_topmost_atoms_μB": {"Ni": 1.72}, "their_moment_within_spheres_in_the_crystal_μB": {"Ni": 1.74}}, "structure": {"cell": {"a": 3.009, "b": 10.575, "c": 7.586}, "sites": [["Ag", "4c", 0, 0.2548, 0.25], ["Ni", "4a", 0, 0, 0], ["F", "4c", 0, 0.9455, 0.25], ["F", "8f", 0, 0.3755, 0.5436]], "relaxed_in": "r²SCAN+U (U = 2.4 eV on Ni)", "starting_structure": "a calculated one from the Materials Project", "slab": {"atoms": 30, "thickness_A": 15.9, "surface_cell": {"a": 3.01, "b": 7.59, "gamma": 90.0}}}, "ground_state": {"method": "r²SCAN+U", "program": "dft", "energy_above_hull_meV_per_atom": 7, "magnetic_order": "antiferromagnetic"}, "notes_on_the_results": {"notes": ["The remaining notes are on the crystal's structure and ground state.", "The crystal lies 7 meV per atom above another structure of this formula, one from our own calculations in space group Pnma."]}, "run_times": {"this_property": ["The learned potential PET-OMat, first guess at the structure, which DFT may not use (10 atoms): 16 s on 4 vCPUs (AMD EPYC).", "The learned potential PET-OMat, screening and relaxations of candidate slabs, 3 runs (at most 96 atoms): from 45 s (1 face) to 6.4 min (14 faces) on 16 vCPUs (AMD EPYC), summing to 8.1 min.", "r²SCAN+U relaxation in a fixed cell, 8 runs (spin-polarised, cell with vacuum): from 16 s (20 atoms, 18 k-points, 4 steps) to 1.8 min (60 atoms, 9 k-points, 7 steps) on 16 vCPUs (AMD EPYC), summing to 6.4 min.", "r²SCAN+U single point, 10 runs (spin-polarised): from 14 s (20 atoms, 4×4×4 k-mesh) to 93 s (60 atoms, 16 k-points, cell with vacuum) on 16 vCPUs (AMD EPYC), summing to 7.2 min.", "r²SCAN+U single point, 7 runs (spin-polarised): from 17 s (10 atoms, 112 k-points) to 59 s (20 atoms, 28 k-points, cell with vacuum) on 4 vCPUs (AMD EPYC), summing to 3.8 min.", "r²SCAN+U single point with band energies, 4 runs (spin-polarised, cell with vacuum): from 26 s (30 atoms, 21 k-points, bands at 28 k-points) to 2.9 min (60 atoms, 16 k-points, bands at 29 k-points) on 16 vCPUs (AMD EPYC), summing to 7.2 min.", "r²SCAN+U single point with band energies (10 atoms, 81 k-points, bands at 1 k-point, spin-polarised): 12 s on 4 vCPUs (AMD EPYC).", "HSE06 single point with band energies (10 atoms, 81 k-points, bands at 3 k-points, spin-polarised): 25 s on 16 vCPUs (AMD EPYC).", "HSE06 single point, 4 runs (spin-polarised, cell with vacuum): from 62 s (20 atoms, 8 k-points) to 2.6 min (40 atoms, 6 k-points) on 16 vCPUs (AMD EPYC), summing to 6.8 min.", "Together these used 9.9 vCPU-hours.", "These runs were for 4 cuts of its faces together."]}}